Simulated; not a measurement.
{"material": "Ba₀.₅Sr₀.₅GeO₃/LaScO₃ on YScO₃(001)", "family": "junctions of perovskite oxides", "design": {"substrate": "YScO3", "face": "001", "first": "Ba0.5Sr0.5GeO3", "second": "LaScO3"}, "junction": "Ba₀.₅Sr₀.₅GeO₃/LaScO₃ on YScO₃(001)", "structure": "perovskite", "substrate": "YScO₃", "face": "(001)", "method": {"program": "dft", "version": "0.2.0 for most permittivities and relaxations of superlattices", "settings": "PAW at 520 eV. Each layer is relaxed in r²SCAN as a strained bulk crystal. Its band edges are those of a dielectric-dependent hybrid, which is PBE0 with its share of exact exchange set once to the inverse of the layer's electronic permittivity in r²SCAN. r²SCAN adds the shifts from a finer k-mesh and from spin–orbit coupling. The potentials at the atoms of an r²SCAN superlattice line up the two layers, whose middles are held while the interfaces relax, and the barriers are the mean of its two interfaces'."}, "check_against_measurements": {"summary": "The barrier for holes was compared with five measured junctions (Schafranek et al., 2011; Treske et al., 2015; Baniecki et al., 2017; Kim et al., 2019; Hoffmann et al., 2026), which are too few for a verdict. Two of the five are photoemission values that their authors think 0.3 and 0.4 eV too small, and two more junctions were left out since laboratories disagree. Its mean error was 0.58 eV in a value, more than the measured values' mean size of 0.34 eV, and 0.43 eV in a change between two junctions, which beats predicting no change (0.73 eV) only through one of the five. Two barriers calculated as 1.1 eV were measured as 0.16 and 0.30 eV, and one calculated as −0.54 eV as 0.15 eV. HSE06, which hadn't been chosen beforehand, did better on the same five, with 0.37 eV in a value and 0.16 eV in a change. The barrier for electrons did worse than predicting no change, with a mean error of 1.2 eV on six junctions, whose values were derived from valence offsets and gaps, or from tunnelling fits that their authors call underestimates (Kim et al., 2017 and 2019; Cho et al., 2021). Alloys and the gaps are unchecked.", "properties": {"barrier for holes": {"bar": "missed, with too few cases, an error in a change of 0.43 eV, against a bar of 0.35 and 0.73 for predicting no change, and an error in a value of 0.58 eV, against a bar of 0.17", "least_change_taken_as_resolved": "0.75 eV"}}, "failed": {"barrier for electrons": "an error in a change of 0.83 eV, against a bar of 0.13 and 0.27 for predicting no change"}}, "warnings": "An alloy is one small ordered cell, the interfaces are undoped, and the atoms don't vibrate. Whether a layer could be grown, or would relax its strain, separate or take another structure, is untested. Each bulk layer keeps a centre of inversion, so a ferroelectric is calculated unpolarised. The superlattice's free planes can polarise. In five junctions with a titanate, barring their moves in the plane changed the r²SCAN line-up by up to 0.05 eV. Relaxed in the DFT code's r²SCAN, eleven alloys' lattice constants lay from 0.1% below to 0.8% above the interpolated ones, so an alloy's strains can be out by that much. Two B cations in equal amounts are in rock-salt order, whose gap may be far from a random alloy's. The layers share an AO plane at one interface and a BO₂ plane at the other, and the barriers are the mean of the two. Those planes leave no charge even where the cations' valences differ, so any electron gas is left out.", "definitions": "The barrier for electrons is the second layer's conduction edge less the first's, and that for holes is the first's valence edge less the second's. Of the four methods, the last is the result, and the only one that the check against measurements speaks of. The substrate only sets the lattice in the plane. Strain is positive under tension, against a lattice that in an alloy is interpolated linearly between calculated ones.", "barriers_from_the_first_layer_into_the_second_eV": {"r²SCAN": {"electrons": 4.391, "holes": -0.024}, "HSE06": {"electrons": 4.872, "holes": -0.164}, "dielectric-dependent hybrid": {"electrons": 4.989, "holes": 0.072}, "that hybrid with spin–orbit coupling": {"electrons": 4.994, "holes": 0.067}}, "calculated_alignment": "between straddling and staggered, as one barrier is under 0.1 eV", "layers": [{"material": "Ba₀.₅Sr₀.₅GeO₃", "is_an_ordered_model_of_an_alloy": true, "strains_along_the_cell_vectors_in_the_plane_percent": [2.09, 2.09], "principal_strains_in_the_plane_percent": [2.09, 2.09], "strain_along_the_growth_percent": -1.76, "mean_bonds_A": {"Ge–O": 1.946}, "mean_B_O_B_angles_degrees": {"in the plane": 177.0, "across the plane": 179.0}, "electronic_permittivity_r2scan": 5.51, "share_of_exact_exchange": 0.182, "orbitals_of_the_edges_r2scan": {"valence": {"O 2p": 0.999}, "conduction": {"O 2s": 0.197, "O 2p": 0.179, "Ge 4s": 0.619}}, "gap_eV": {"r²SCAN": 0.131, "HSE06": 1.117, "dielectric-dependent hybrid": 1.151, "that hybrid with spin–orbit coupling": 1.152}, "structure_before_relaxing_A": {"symbols": ["O", "O", "O", "O", "O", "O", "O", "O", "O", "O", "O", "O", "Ge", "Ge", "Ge", "Ge", "Ba", "Sr", "Ba", "Sr"], "cell": [[5.574, 0.0, 0.0], [0.0, 5.574, 0.0], [0.0, 0.0, 7.625862]], "positions": [[1.25415, 1.53285, -0.190662], [4.04115, 1.25415, 0.190662], [1.53285, 4.31985, -0.190662], [4.31985, 4.04115, 0.190662], [0.278678, 0.0, 1.906466], [2.508322, 2.787, 1.906466], [1.25415, 1.53285, 4.003593], [4.04115, 1.25415, 3.62227], [1.53285, 4.31985, 4.003593], [4.31985, 4.04115, 3.62227], [-0.278678, 0.0, 5.719397], [3.065678, 2.787, 5.719397], [0.0, 0.0, 0.0], [2.787, 2.787, 0.0], [0.0, 0.0, 3.812931], [2.787, 2.787, 3.812931], [2.787, 0.0, 1.906466], [0.0, 2.787, 1.906466], [2.787, 0.0, 5.719397], [0.0, 2.787, 5.719397]]}, "structure_after_relaxing_A": {"symbols": ["O", "O", "O", "O", "O", "O", "O", "O", "O", "O", "O", "O", "Ge", "Ge", "Ge", "Ge", "Ba", "Sr", "Ba", "Sr"], "cell": [[5.574, 0.0, 0.0], [0.0, 5.574, 0.0], [0.0, 0.0, 7.584735]], "positions": [[1.357724, 1.429361, 7.574941], [4.216022, 1.428998, 0.010806], [1.357978, 4.145002, 7.573928], [4.216276, 4.144639, 0.009794], [0.012233, -0.000923, 1.896184], [2.767623, 2.787621, 1.896184], [1.357724, 1.429361, 3.802161], [4.216022, 1.428998, 3.781561], [1.357978, 4.145002, 3.803173], [4.216276, 4.144639, 3.782574], [5.561767, 0.000923, 5.688551], [2.806377, 2.786379, 5.688551], [-0.0, 0.0, 0.0], [2.787, 2.787, 0.0], [-0.0, 0.0, 3.792367], [2.787, 2.787, 3.792367], [2.787185, 5.4e-05, 1.896184], [0.002735, 2.786964, 1.896184], [2.786815, -5.4e-05, 5.688551], [-0.002735, 2.787036, 5.688551]]}}, {"material": "LaScO₃", "is_an_ordered_model_of_an_alloy": false, "strains_along_the_cell_vectors_in_the_plane_percent": [-2.77, -2.77], "principal_strains_in_the_plane_percent": [-2.77, -2.77], "strain_along_the_growth_percent": 2.4, "mean_bonds_A": {"Sc–O": 2.081}, "mean_B_O_B_angles_degrees": {"in the plane": 147.8, "across the plane": 151.6}, "electronic_permittivity_r2scan": 4.66, "share_of_exact_exchange": 0.215, "orbitals_of_the_edges_r2scan": {"valence": {"O 2p": 0.958, "Sc 3p": 0.005, "La 5p": 0.011, "La 5d": 0.019, "La 4f": 0.006}, "conduction": {"O 2p": 0.029, "Sc 3d": 0.633, "La 5d": 0.119, "La 4f": 0.218}}, "gap_eV": {"r²SCAN": 4.498, "HSE06": 5.825, "dielectric-dependent hybrid": 6.212, "that hybrid with spin–orbit coupling": 6.212}, "structure_before_relaxing_A": {"symbols": ["O", "O", "O", "O", "O", "O", "O", "O", "O", "O", "O", "O", "Sc", "Sc", "Sc", "Sc", "La", "La", "La", "La"], "cell": [[5.574, 0.0, 0.0], [0.0, 5.574, 0.0], [0.0, 0.0, 8.244972]], "positions": [[1.25415, 1.53285, -0.206142], [4.04115, 1.25415, 0.206142], [1.53285, 4.31985, -0.206142], [4.31985, 4.04115, 0.206142], [0.278676, 0.0, 2.061243], [2.508324, 2.787, 2.061243], [1.25415, 1.53285, 4.328627], [4.04115, 1.25415, 3.916344], [1.53285, 4.31985, 4.328627], [4.31985, 4.04115, 3.916344], [-0.278676, 0.0, 6.183729], [3.065676, 2.787, 6.183729], [0.0, 0.0, 0.0], [2.787, 2.787, 0.0], [0.0, 0.0, 4.122486], [2.787, 2.787, 4.122486], [2.787, 0.0, 2.061243], [0.0, 2.787, 2.061243], [2.787, 0.0, 6.183729], [0.0, 2.787, 6.183729]]}, "structure_after_relaxing_A": {"symbols": ["O", "O", "O", "O", "O", "O", "O", "O", "O", "O", "O", "O", "Sc", "Sc", "Sc", "Sc", "La", "La", "La", "La"], "cell": [[5.574, 0.0, 0.0], [0.0, 5.574, 0.0], [0.0, 0.0, 8.301454]], "positions": [[1.127591, 1.661874, 7.876256], [3.914591, 1.125126, 0.425198], [1.659409, 4.448874, 7.876256], [4.446409, 3.912126, 0.425198], [0.508991, 0.132419, 2.075364], [2.278009, 2.919419, 2.075364], [1.127591, 1.661874, 4.575925], [3.914591, 1.125126, 3.725529], [1.659409, 4.448874, 4.575925], [4.446409, 3.912126, 3.725529], [5.065009, -0.132419, 6.226091], [3.295991, 2.654581, 6.226091], [0.0, 0.0, -0.0], [2.787, 2.787, -0.0], [0.0, 0.0, 4.150727], [2.787, 2.787, 4.150727], [2.849817, -0.208482, 2.075364], [-0.062817, 2.578518, 2.075364], [2.724183, 0.208482, 6.226091], [0.062817, 2.995482, 6.226091]]}}], "superlattice": {"thicknesses_A": {"Ba₀.₅Sr₀.₅GeO₃": 20.9, "LaScO₃": 27.0}, "atoms_held": [1, 3, 6, 8, 11, 14, 17, 20, 23, 26, 29, 31, 34, 36, 39, 42, 45, 48, 51, 53, 56, 59, 63, 66, 70, 73, 76, 79, 82, 85, 89, 92, 95, 98, 102, 105, 108, 111, 115, 118], "structure_before_relaxing_A": {"symbols": ["O", "O", "O", "O", "O", "O", "O", "O", "O", "O", "O", "O", "O", "O", "O", "O", "O", "O", "O", "O", "O", "O", "O", "O", "O", "O", "O", "O", "O", "O", "O", "O", "O", "Ge", "Ge", "Ge", "Ge", "Ge", "Ge", "Ge", "Ge", "Ge", "Ge", "Ge", "Ba", "Ba", "Ba", "Sr", "Sr", "Sr", "Ba", "Ba", "Sr", "Sr", "Sr", "O", "O", "O", "O", "O", "O", "O", "O", "O", "O", "O", "O", "O", "O", "O", "O", "O", "O", "O", "O", "O", "O", "O", "O", "O", "O", "O", "O", "O", "O", "O", "O", "O", "O", "O", "O", "O", "O", "O", "Sc", "Sc", "Sc", "Sc", "Sc", "Sc", "Sc", "Sc", "Sc", "Sc", "Sc", "Sc", "Sc", "La", "La", "La", "La", "La", "La", "La", "La", "La", "La", "La", "La", "La"], "cell": [[5.574, 0.0, 0.0], [0.0, 5.574, 0.0], [0.0, 0.0, 47.837747]], "positions": [[1.357724, 1.429361, 47.827953], [1.357724, 1.429361, 7.574941], [1.357724, 1.429361, 15.159676], [4.216022, 1.428998, 7.595541], [4.216022, 1.428998, 15.180276], [1.357978, 4.145002, 47.82694], [1.357978, 4.145002, 7.573928], [1.357978, 4.145002, 15.158663], [4.216276, 4.144639, 7.594529], [4.216276, 4.144639, 15.179264], [0.012233, 5.573077, 1.896184], [0.012233, 5.573077, 9.480919], [0.012233, 5.573077, 17.065654], [2.767623, 2.787621, 1.896184], [2.767623, 2.787621, 9.480919], [2.767623, 2.787621, 17.065654], [1.357724, 1.429361, 3.802161], [1.357724, 1.429361, 11.386896], [1.357724, 1.429361, 18.971631], [4.216022, 1.428998, 3.781561], [4.216022, 1.428998, 11.366296], [4.216022, 1.428998, 18.951031], [1.357978, 4.145002, 3.803173], [1.357978, 4.145002, 11.387908], [1.357978, 4.145002, 18.972643], [4.216276, 4.144639, 3.782574], [4.216276, 4.144639, 11.367309], [4.216276, 4.144639, 18.952044], [5.561767, 0.000923, 5.688551], [5.561767, 0.000923, 13.273286], [2.806377, 2.786379, 5.688551], [2.806377, 2.786379, 13.273286], [2.806377, 2.786379, 20.858021], [-0.0, -0.0, 0.0], [-0.0, -0.0, 7.584735], [-0.0, -0.0, 15.16947], [2.787, 2.787, 7.584735], [2.787, 2.787, 15.16947], [-0.0, -0.0, 3.792367], [-0.0, -0.0, 11.377102], [-0.0, -0.0, 18.961837], [2.787, 2.787, 3.792367], [2.787, 2.787, 11.377102], [2.787, 2.787, 18.961837], [2.787185, 5.4e-05, 1.896184], [2.787185, 5.4e-05, 9.480919], [2.787185, 5.4e-05, 17.065654], [0.002735, 2.786964, 1.896184], [0.002735, 2.786964, 9.480919], [0.002735, 2.786964, 17.065654], [2.786815, 5.573946, 5.688551], [2.786815, 5.573946, 13.273286], [5.571265, 2.787036, 5.688551], [5.571265, 2.787036, 13.273286], [5.571265, 2.787036, 20.858021], [1.127591, 1.661874, 22.508187], [1.127591, 1.661874, 30.809641], [1.127591, 1.661874, 39.111095], [3.914591, 1.125126, 23.358583], [3.914591, 1.125126, 31.660037], [3.914591, 1.125126, 39.961491], [3.914591, 1.125126, 0.425198], [1.659409, 4.448874, 22.508187], [1.659409, 4.448874, 30.809641], [1.659409, 4.448874, 39.111095], [4.446409, 3.912126, 23.358583], [4.446409, 3.912126, 31.660037], [4.446409, 3.912126, 39.961491], [4.446409, 3.912126, 0.425198], [0.508991, 0.132419, 25.008749], [0.508991, 0.132419, 33.310203], [0.508991, 0.132419, 41.611657], [2.278009, 2.919419, 25.008749], [2.278009, 2.919419, 33.310203], [2.278009, 2.919419, 41.611657], [1.127591, 1.661874, 27.50931], [1.127591, 1.661874, 35.810764], [1.127591, 1.661874, 44.112218], [3.914591, 1.125126, 26.658914], [3.914591, 1.125126, 34.960368], [3.914591, 1.125126, 43.261822], [1.659409, 4.448874, 27.50931], [1.659409, 4.448874, 35.810764], [1.659409, 4.448874, 44.112218], [4.446409, 3.912126, 26.658914], [4.446409, 3.912126, 34.960368], [4.446409, 3.912126, 43.261822], [5.065009, 5.441581, 20.858022], [5.065009, 5.441581, 29.159476], [5.065009, 5.441581, 37.46093], [5.065009, 5.441581, 45.762384], [3.295991, 2.654581, 29.159476], [3.295991, 2.654581, 37.46093], [3.295991, 2.654581, 45.762384], [-0.0, -0.0, 22.933385], [-0.0, -0.0, 31.234839], [-0.0, -0.0, 39.536293], [2.787, 2.787, 22.933385], [2.787, 2.787, 31.234839], [2.787, 2.787, 39.536293], [2.787, 2.787, -0.0], [-0.0, -0.0, 27.084112], [-0.0, -0.0, 35.385566], [-0.0, -0.0, 43.68702], [2.787, 2.787, 27.084112], [2.787, 2.787, 35.385566], [2.787, 2.787, 43.68702], [2.849817, 5.365518, 25.008749], [2.849817, 5.365518, 33.310203], [2.849817, 5.365518, 41.611657], [5.511183, 2.578518, 25.008749], [5.511183, 2.578518, 33.310203], [5.511183, 2.578518, 41.611657], [2.724183, 0.208482, 20.858022], [2.724183, 0.208482, 29.159476], [2.724183, 0.208482, 37.46093], [2.724183, 0.208482, 45.762384], [0.062817, 2.995482, 29.159476], [0.062817, 2.995482, 37.46093], [0.062817, 2.995482, 45.762384]]}, "structure_after_relaxing_A": {"symbols": ["O", "O", "O", "O", "O", "O", "O", "O", "O", "O", "O", "O", "O", "O", "O", "O", "O", "O", "O", "O", "O", "O", "O", "O", "O", "O", "O", "O", "O", "O", "O", "O", "O", "Ge", "Ge", "Ge", "Ge", "Ge", "Ge", "Ge", "Ge", "Ge", "Ge", "Ge", "Ba", "Ba", "Ba", "Sr", "Sr", "Sr", "Ba", "Ba", "Sr", "Sr", "Sr", "O", "O", "O", "O", "O", "O", "O", "O", "O", "O", "O", "O", "O", "O", "O", "O", "O", "O", "O", "O", "O", "O", "O", "O", "O", "O", "O", "O", "O", "O", "O", "O", "O", "O", "O", "O", "O", "O", "O", "Sc", "Sc", "Sc", "Sc", "Sc", "Sc", "Sc", "Sc", "Sc", "Sc", "Sc", "Sc", "Sc", "La", "La", "La", "La", "La", "La", "La", "La", "La", "La", "La", "La", "La"], "cell": [[5.574, 0.0, 0.0], [0.0, 5.574, 0.0], [0.0, 0.0, 47.837747]], "positions": [[1.360317, 1.29972, 47.474352], [1.357724, 1.429361, 7.574941], [1.349128, 1.434517, 15.152922], [4.216022, 1.428998, 7.595541], [4.21331, 1.433674, 15.213202], [1.285791, 4.232354, 47.479172], [1.357978, 4.145002, 7.573928], [1.35262, 4.147462, 15.142509], [4.216276, 4.144639, 7.594529], [4.209961, 4.139998, 15.206118], [0.091635, 5.560361, 1.861935], [0.012233, 5.573077, 9.480919], [0.061516, 5.551443, 17.074521], [2.696573, 2.79837, 1.971602], [2.767623, 2.787621, 9.480919], [2.672852, 2.796874, 17.081716], [1.34297, 1.427251, 3.820978], [1.357724, 1.429361, 11.386896], [1.404787, 1.357255, 19.112279], [4.221451, 1.419346, 3.745694], [4.216022, 1.428998, 11.366296], [4.226903, 1.439094, 18.873295], [1.349748, 4.162322, 3.829657], [1.357978, 4.145002, 11.387908], [1.411447, 4.179142, 19.122114], [4.221423, 4.159058, 3.752756], [4.216276, 4.144639, 11.367309], [4.172516, 4.197108, 18.923663], [5.55011, 0.005147, 5.701386], [5.561767, 0.000923, 13.273286], [2.824568, 2.787186, 5.682926], [2.806377, 2.786379, 13.273286], [2.972053, 2.715393, 20.796026], [-0.025457, 0.019097, -0.14119], [0.0, 0.0, 7.584735], [0.006257, 0.003821, 15.172226], [2.787, 2.787, 7.584735], [2.778535, 2.793177, 15.171646], [0.010796, 0.005376, 3.774996], [0.0, 0.0, 11.377102], [-0.022304, 0.027533, 18.979151], [2.762413, 2.797145, 3.800782], [2.787, 2.787, 11.377102], [2.834195, 2.818267, 18.976926], [2.797525, 0.016779, 1.876674], [2.787185, 5.4e-05, 9.480919], [2.78037, 0.010837, 17.066392], [-0.015796, 2.800197, 1.952861], [0.002735, 2.786964, 9.480919], [0.012601, 2.802575, 17.058834], [2.790274, 5.578033, 5.684551], [2.786815, 5.573946, 13.273286], [5.561332, 2.788937, 5.694133], [5.571265, 2.787036, 13.273286], [5.587188, 2.83938, 20.871715], [1.073592, 1.703138, 22.732456], [1.127591, 1.661874, 30.809641], [1.127301, 1.660765, 39.11782], [3.870682, 1.054327, 23.15722], [3.914591, 1.125126, 31.660037], [3.915836, 1.124346, 39.972936], [4.341059, 1.420684, -0.040217], [1.780735, 4.537764, 22.62589], [1.659409, 4.448874, 30.809641], [1.661298, 4.449441, 39.115995], [4.477148, 3.872143, 23.268951], [4.446409, 3.912126, 31.660037], [4.447405, 3.910804, 39.974223], [4.211051, 4.297765, -0.087499], [0.471227, 0.08978, 25.003084], [0.508991, 0.132419, 33.310203], [0.490135, 0.117461, 41.61188], [2.327907, 2.916433, 25.00136], [2.278009, 2.919419, 33.310203], [2.295093, 2.911581, 41.602136], [1.134882, 1.655332, 27.491848], [1.127591, 1.661874, 35.810764], [1.032808, 1.739681, 44.007029], [3.912742, 1.112695, 26.629695], [3.914591, 1.125126, 34.960368], [3.868544, 1.060074, 43.344307], [1.663865, 4.441029, 27.501627], [1.659409, 4.448874, 35.810764], [1.753737, 4.526217, 44.024979], [4.464321, 3.895169, 26.655168], [4.446409, 3.912126, 34.960368], [4.493403, 3.855403, 43.362597], [5.351279, 5.562052, 20.801013], [5.065694, 5.440041, 29.156052], [5.065009, 5.441581, 37.46093], [5.258341, 5.558677, 45.760286], [3.301117, 2.647686, 29.156467], [3.295991, 2.654581, 37.46093], [3.126529, 2.676782, 45.708348], [0.052333, -0.026062, 22.942241], [0.0, 0.0, 31.234839], [-0.004276, -0.002169, 39.531467], [2.74903, 2.762195, 22.941356], [2.787, 2.787, 31.234839], [2.792136, 2.785555, 39.529371], [2.817315, 2.80823, -0.078409], [-0.003876, -0.007052, 27.07413], [0.0, 0.0, 35.385566], [0.034025, -0.022015, 43.673726], [2.805527, 2.78407, 27.07674], [2.787, 2.787, 35.385566], [2.754397, 2.762968, 43.662297], [2.853687, 5.365297, 24.953933], [2.849817, 5.365518, 33.310203], [2.845857, 5.357721, 41.619719], [5.540561, 2.576504, 24.966016], [5.511183, 2.578518, 33.310203], [5.515879, 2.569958, 41.628555], [2.794095, 0.082965, 20.898885], [2.722318, 0.204584, 29.146663], [2.724183, 0.208482, 37.46093], [2.79527, 0.084858, 45.760695], [0.070896, 2.992455, 29.142009], [0.062817, 2.995482, 37.46093], [-0.028673, 2.837348, 45.792548]]}}, "run_times": ["r²SCAN relaxation of a strained layer in the DFT code, 4 runs (20 atoms): 21 to 63 s each on 16 vCPUs (AMD EPYC).", "r²SCAN bands and permittivity of a strained layer in the DFT code, 2 runs (20 atoms): 63 to 81 s each on 16 vCPUs (AMD EPYC).", "r²SCAN, HSE06, dielectric-dependent hybrid and spin–orbit levels of a strained layer in the DFT code, 2 runs (20 atoms): 103 to 228 s each on 16 vCPUs (AMD EPYC, Intel Xeon).", "r²SCAN relaxation of the superlattice (120 atoms): 180 s on 16 vCPUs (AMD EPYC)."]}